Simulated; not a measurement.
{"film": "amorphous In₂O₃", "defect": "an oxygen vacancy", "method": "Plane-wave PAW DFT in VASP 6.6.1, with the potentials In_d, Ga_d_GW, Zn, O and H, at 450 eV, in a periodic amorphous cell of about 72 metal atoms, made self-consistent at the one k-point (¼, ¼, ¼). Each run begins with a rough one in PBEsol, which in a charged cell gives a BRMIX warning, as it starts from neutral atoms. Every run is a single point at a structure that r²SCAN relaxed in our DFT code, in a cell that a learned potential had quenched. A defect's structure is a minimum from a search about one site. It needn't be the lowest there, nor its charge the stable one. The cell has one defect for about 100 O, and a uniform background cancels any charge. Its O are matched to the perfect film's by the least movement, which also names any vacant site, and a distance from the defect is from the nearest of that site and its H. r²SCAN and LAK are meta-GGAs, and HSE06 is a screened hybrid. A shift is a core electron's binding energy, as XPS sees it, less its element's mean in the perfect cell. An initial-state shift has no hole, and is that of the depth of r²SCAN's 1s level, for the metals too. A shift with the hole comes from the cost in total energy of taking an electron from one atom's O 1s, In 3d, Ga 2p or Zn 2p shell and out of the cell, while the valence electrons relax, without spin, and the atoms and the other core electrons are held. That cost less the 1s level's depth is set against its mean over eight O, or two atoms of that metal, drawn at random from the perfect cell, and the difference is added to the initial-state shift. A defect's cell is aligned with the perfect one on the levels of the half of the atoms that lie furthest from the defect. The atoms described are any hydroxyl's O, the nearest metal to any H on metal and, where electrons are trapped, the nearby metal or pair of metals whose spheres gain most s electrons in r²SCAN. Beside an H, those must also match the metals that hold the electrons in our DFT code. If that leaves no O or no metal, the most changed one is added, which is that within 4 Å whose 1s level the defect moves most, up or down. In, Ga and Zn count as bonded to O within 2.65, 2.35 and 2.5 Å, and to H within 2.45, 2.2 and 2.25, and H to O within 1.3.", "film's_making": "The film is modelled by 7 cubic, periodic and stoichiometric cells of 180 atoms, with no surface and no hydrogen of their own. A learned potential cooled each from a melt, at 30 K/ps from 1,900 to 700 K, at no pressure. Most compositions were cooled more slowly, but those like this one then tend to crystallise. 5 more of this film's cells were dropped for beginning to crystallise. r²SCAN relaxed the cells to zero pressure, though a cube keeps a shear stress of about 1 GPa, and aged them: it put a vacancy (neutral, and +2) or a proton at each O, or a hydride beside each metal atom, relaxed, undid that and relaxed again, and kept any form that was over 0.04 eV lower with no O–O or metal–metal bond. A wider search can still find lower ones. A sputtered or ALD film isn't made so, and its structure may differ.", "known_errors": "An initial-state shift can have the wrong sign beside a defect: in our first 450 or so defects, r²SCAN's hole added 0.4 to 1.0 eV at a hydroxyl, and took 0.3 to 1.0 eV from a metal with trapped electrons, 0.2 ± 0.1 from a hydride's metal and 0.1 ± 0.2 from an O beside a vacancy. Beside a charged defect that was alone, with no free carriers, the shifts would be roughly 0.2 eV higher for each positive charge and lower for each negative one, which can be 100% of them, and that isn't added. The few drawn atoms leave the zero of the shifts with a hole unsure by about 0.04 eV, or 8% of a shift of 0.5 eV. In five defects' cells, a cutoff of 600 eV or four k-points moved r²SCAN's shifts by at most 0.01 eV, or 2% of their mean size. Between gases, such shifts were within about 5% of those of PySCF with all electrons, though each metal had only two or three gases. No larger cell was tried, and no second code has repeated a film.", "lab_check": "Against hydroxyls' measured O 1s shifts in eight crystalline hydroxides and oxyhydroxides, r²SCAN's were 14% (0.16 eV) off on average, mostly too small, which passes our bar of 25%. LAK's and HSE06's were 12% off. In amorphous InGaZnO₄, ZnGa₂O₄ and ZnAl₂O₄, seven separations of O 1s from a metal's line, less the same in that metal's own oxide, were 92% (0.23 eV) off in r²SCAN, which misses that bar, though the sources themselves scatter by 0.1 to 0.3 eV. The shifts of metal–metal bonds in GaSe and InSe had the right sign and were 33% too small, but are too few for a test. No shift at a vacancy or a hydride was checked.", "series": "XPS shifts: oxygen vacancies in amorphous In₂O₃", "cell": {"name": "cell 1, site 159", "atoms_with_no_defect": "In72 O108", "side_Å": 13.46, "film's_density_g/cm³": 6.77}, "charge": "0", "metals_about_the_vacant_site_in_the_perfect_film": "In3", "atoms_within_4_Å_of_the_defect_or_described_below,_by_their_numbers_in_this_cell,_xyz_in_Å": "the vacant site: 0.00 0.00 0.00; In 59: -0.90 0.40 -1.40; In 56: 1.94 0.74 -0.24; In 52: -0.73 -2.08 0.76; O 149: 0.33 -1.16 2.28; O 85: -2.01 -1.77 -0.85; O 76: 1.50 1.57 2.01; O 109: 1.55 0.85 -2.48; O 92: 2.81 -1.20 -0.21; In 47: -0.02 0.66 3.28; O 88: -2.98 0.99 -1.23; O 170: 1.81 2.85 -0.61; O 83: -0.91 -0.06 -3.50; O 128: -1.10 2.82 -2.10; O 154: -0.88 3.52 0.63; O 116: 0.43 -2.53 -2.70; O 136: 0.29 -3.80 0.25; In 16: 1.03 3.55 1.44", "about_this_form": ["This form is a minimum in r²SCAN, but not in HSE06. Relaxing it in HSE06 in our DFT code led to another structure, with a move of 0.8 Å. All values here, HSE06's included, are at r²SCAN's structure.", "In r²SCAN this form's highest filled level lies over the conduction edge or within 0.3 eV of it, so in a larger cell the band may take its electrons."], "atoms": [{"line": "O 1s of atom 149", "is": "the most changed O within 4 Å", "neighbours_(and_how_many_O_each_metal_has)": "In at 2.07 Å (4 O), In at 2.11 Å (5 O), In at 2.16 Å (6 O)", "from_the_defect_Å": 2.58, "in_the_perfect_film": "In at 2.09 Å (5 O), In at 2.09 Å (6 O), In at 2.11 Å (5 O)", "moved_from_there_Å": 0.19, "initial-state_shift_in_r²SCAN_eV": -0.04, "of_which_the_change_from_the_perfect_film_eV": 0.56, "shift_with_the_hole_eV": {"r²SCAN": -0.15, "LAK": -0.18, "HSE06": -0.19}}, {"line": "In 3d of atom 59", "is": "a metal with a share of the trapped electrons", "neighbours": "O at 2.15, 2.17, 2.51 and 2.52 Å; nearest metal In at 3.09 Å", "from_the_defect_Å": 1.71, "in_the_perfect_film": "O at 2.02, 2.07, 2.11, 2.29 and 2.60 Å; nearest metal In at 3.20 Å", "moved_from_there_Å": 0.32, "s_electrons_gained_in_r²SCAN": 0.16, "initial-state_shift_in_r²SCAN_eV": 0.43, "of_which_the_change_from_the_perfect_film_eV": 0.23, "shift_with_the_hole_eV": {"r²SCAN": -0.37, "LAK": -0.35, "HSE06": -0.44}}, {"line": "In 3d of atom 56", "is": "a metal with a share of the trapped electrons", "neighbours": "O at 2.12, 2.15, 2.28, 2.28 and 2.44 Å; nearest metal In at 3.09 Å", "from_the_defect_Å": 2.09, "in_the_perfect_film": "O at 2.10, 2.17, 2.18, 2.20, 2.32 and 2.52 Å; nearest metal In at 3.37 Å", "moved_from_there_Å": 0.12, "s_electrons_gained_in_r²SCAN": 0.05, "initial-state_shift_in_r²SCAN_eV": 0.46, "of_which_the_change_from_the_perfect_film_eV": 0.44, "shift_with_the_hole_eV": {"r²SCAN": -0.07, "LAK": -0.1, "HSE06": -0.11}}], "other_atoms_within_4_Å": {"columns": "the atom (and its neighbours), its distance from the defect in Å, its initial-state shift in r²SCAN, and the change in that from the perfect film, in eV", "rows": ["In 52 (4 O, was 5 O) 2.33 0.28 0.54", "O 85 (In4) 2.81 -0.06 0.31", "O 76 (In4) 2.96 0.34 0.37", "O 109 (In4) 3.04 0.09 -0.02", "O 92 (In3) 3.06 -0.11 -0.01", "In 47 (5 O) 3.35 -0.02 0.15", "O 88 (In4) 3.38 0.30 0.06", "O 170 (In4) 3.43 -0.34 0.03", "O 83 (In3) 3.62 -0.31 -0.26", "O 128 (In4) 3.68 -0.16 -0.20", "O 154 (In3) 3.68 -0.06 0.05", "O 116 (In3) 3.73 -0.48 -0.08", "O 136 (In3) 3.82 0.07 0.16", "In 16 (5 O) 3.97 -0.10 0.14"]}, "initial-state_shifts_in_r²SCAN_of_the_cell's_107_O": {"mean_change_from_the_perfect_film_of_the_12_within_4_Å_eV": 0.08, "greatest_eV": {"here": 0.8, "at_the_same_sites_in_the_perfect_film": 0.79}, "number_over_+0.8_eV": {"here": 0, "at_the_same_sites_in_the_perfect_film": 0}}, "mean_seconds_for_one_hole_on_16_vCPUs,_with_the_last_two_starting_from_r²SCAN's_orbitals": {"the start in PBEsol": 189, "r²SCAN": 257, "LAK": 396, "HSE06": 1871}, "run_times": ["r²SCAN ground state, with core levels and field gradients, in VASP, 2 runs (179 to 180 atoms): 429 to 620 s each on 16 vCPUs (AMD EPYC, Intel Xeon).", "single points with a core hole in r²SCAN, then LAK, then HSE06, in VASP, 3 runs (179 atoms): 2,406 to 3,028 s each on 16 vCPUs (AMD EPYC, Intel Xeon).", "LAK ground state, with core levels and field gradients, in VASP (179 atoms): 543 s on 16 vCPUs (AMD EPYC).", "HSE06 ground state, with core levels and field gradients, in VASP (179 atoms): 2,273 s on 16 vCPUs (AMD EPYC)."]}